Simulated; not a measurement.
{"formula": "LaPdCuGe2", "space_group": "P4/nmm", "property": "plasma frequency and Fermi velocity", "method": {"name": "r²SCAN", "program": "The DFT code and BoltzTraP2 26.3.1", "known_error": "In our tests on 28 metals, its plasma frequencies missed the measured ones by 13% in the median and were mostly too high, most of all in the magnets Fe and FeSn, at 1.7 and 2.6 times the measured."}, "notes": ["BoltzTraP2 interpolated the bands from 276 irreducible k-points. The sums over the Fermi surface are at 300 K, without spin–orbit coupling. The plasma frequency is Drude's, unscreened. All electrons are taken to have one mean free path λ, which isn't calculated. Correlations that make electrons heavier are left out."], "values": {"plasma_frequency_eV": 4.96, "rms_fermi_velocity_1e5_m_per_s": 7.08, "resistivity_times_mean_free_path_1e-16_ohm_m2": 14.8, "lowest_plasma_frequency_eV": 3.95, "highest_plasma_frequency_eV": 5.4, "resistivity_times_mean_free_path_along_best_axis_1e-16_ohm_m2": 12.6, "resistivity_times_mean_free_path_along_worst_axis_1e-16_ohm_m2": 22.7}, "structure": {"origin_choice": 2, "cell": {"a": 4.298, "c": 10.229}, "sites": [["La", "2c", 0.25, 0.25, 0.2424], ["Pd", "2c", 0.25, 0.25, 0.6293], ["Cu", "2a", 0.75, 0.25, 0], ["Ge", "2b", 0.75, 0.25, 0.5], ["Ge", "2c", 0.25, 0.25, 0.8753]], "relaxed_in": "r²SCAN", "starting_structure": "a calculated one from the Open Quantum Materials Database"}, "ground_state": {"method": "r²SCAN", "program": "dft", "energy_above_hull_meV_per_atom": 21, "magnetic_order": "none"}, "notes_on_the_results": {"notes": ["The plasma frequency is 5.40 eV in the ab plane and 3.95 along c, with a root mean square of 4.96. On their own k-mesh, these sums have 0.35 states per eV and atom at the Fermi level.", "The resistivity times λ is 12.6 × 10⁻¹⁶ Ω m² in the ab plane and 22.7 along c, with a harmonic mean of 14.8."]}, "run_times": {"this_property": ["r²SCAN single point with band energies (10 atoms, 256 k-points, bands at 50 k-points): 24 s on 4 vCPUs (Intel Xeon).", "r²SCAN single point with band energies, 4 runs (10 atoms, 256 k-points): from 8 s (bands at 276 k-points) to 48 s (bands at 320 k-points) on 16 vCPUs, summing to 97 s.", "BoltzTraP2, band interpolation and Boltzmann transport, 3 runs (10 atoms, 6 bands): from 4 s (50 irreducible k-points) to 5 s (276 irreducible k-points) on 4 vCPUs (AMD EPYC), summing to 14 s.", "Together these used 28 vCPU-minutes."]}}